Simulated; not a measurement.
{"formula": "Zr3N4", "space_group": "Pnma", "property": "point defect", "of": {"defect": "interstitial N"}, "method": {"name": "DD-RSH-CAM supercell at one k-point, with the atoms held where r²SCAN left them after a search in PBEsol, and corrected for its size", "program": "VASP 6.6.1, with our DFT code for the band gap and the permittivities, and pydefect 0.10.1 for the correction", "known_error": "This sort of defect wasn't checked systematically, but donors' levels deeper than 0.1 eV were 0.4 eV from measured ones on average, and anion vacancies' 0.2 eV."}, "notes": ["Charges from +3 to −3 were calculated, in a supercell of 84 atoms whose images lie 9.8 Å apart. There, at one mean-value k-point, away from Γ, VASP relaxed 28 defect structures with PBEsol, and then, with r²SCAN, the best at each charge that the defect held. A relaxation stops, often at its first step in the second functional, once it is predicted to gain under 4 meV more in the first or 8 meV in the second, and that gain is counted. One that runs out of steps may have up to 50 meV left. The size correction (after Kumagai and Oba) uses a static permittivity of 46 to 70 by axis.", "Only its likeliest places were calculated, so a lower one may have been missed. Only the nearest neighbours are listed, so longer bonds may be left out.", "The remaining notes are on the crystal's structure and ground state.", "The gap in r²SCAN is typically 20 to 30% too narrow, by our tests."], "caution": "Some of these results are doubtful; see the notes after them.", "structure": {"cell": {"a": 9.797, "b": 3.282, "c": 10.817}, "sites": [["Zr", "4c", 0.0691, 0.25, 0.1249], ["Zr", "4c", 0.1069, 0.25, 0.5935], ["Zr", "4c", 0.2308, 0.25, 0.8529], ["N", "4c", 0.006, 0.25, 0.7745], ["N", "4c", 0.2624, 0.25, 0.2151], ["N", "4c", 0.3567, 0.25, 0.4819], ["N", "4c", 0.397, 0.25, 0.9723]], "relaxed_in": "r²SCAN", "starting_structure": "a calculated one from the Materials Project"}, "values": {"host_band_gap_eV": 1.97, "stable_charges": [3, 1, -1, -3], "further_charges_may_be_stable": true, "transition_levels": [{"charges": "+3/+1", "above_valence_band_eV": 0.53, "below_conduction_band_eV": 1.43}, {"charges": "+1/-1", "above_valence_band_eV": 1.11, "below_conduction_band_eV": 0.86}, {"charges": "-1/-3", "above_valence_band_eV": 1.91, "below_conduction_band_eV": 0.06}]}, "ground_state": {"method": "r²SCAN", "program": "our DFT code", "energy_above_hull_meV_per_atom": 0, "magnetic_order": "none"}, "notes_on_the_results": {"notes": ["VASP then ran DD-RSH-CAM on seven of the defect's structures and on the perfect cell, with the atoms held. Those are the states that were stable in r²SCAN or might become so, and the hybrid hasn't tested any other charge. The valence-band top is the perfect cell's highest level, moved by r²SCAN's step from its k-point to the true top, and the gap of 2.0 eV is DD-RSH-CAM's by our DFT code. DD-RSH-CAM's share of exact exchange falls from 100% at short range to 10% at long range, which is the inverse of the crystal's electronic permittivity, and is half way between at 0.3 Å. Where a band edge is made of d levels whose shell isn't full, DD-RSH-CAM's gap can be far too wide: by 1 to 3 eV in the monoxides from MnO to NiO (Liu et al., 2020, J. Phys.: Condens. Matter 32, 015502). In our tests it is 0.7 eV too wide in TiO₂, whose shell is empty, and in LiCoO₂, whose cobalt has no moment, it is 6.5 eV where HSE06 gives 4.2.", "As the Fermi level rises through the gap, the defect's charge goes from +3 to +1, then −1, then −3. (+3/+1) lies 0.53 eV above the valence-band top and 1.43 eV below the conduction-band bottom. It takes more than one electron at once, but there the charge +2 lies 0.02 eV higher, so near that a negative U isn't shown. (+1/−1) lies 1.11 eV above the valence-band top and 0.86 eV below the conduction-band bottom. It takes more than one electron at once (negative U), and there the charge 0 lies 0.31 eV higher. (−1/−3) lies 1.91 eV above the valence-band top and 0.06 eV below the conduction-band bottom. It takes more than one electron at once (negative U), and there the charge −2 lies 0.91 eV higher.", "Counting from the valence-band top, the study from r²SCAN's energies, in HSE06's gap of 2.0 eV, has (+3/+2) at 0.49 eV; (+2/+1) at 0.51 eV; (+1/−1) at 1.06 eV; (−1/−3) at 1.78 eV. That puts (+3/+2) 1.49 eV, (+2/+1) 1.47 eV, (+1/−1) 0.93 eV and (−1/−3) 0.20 eV below HSE06's conduction-band bottom.", "At a charge of −3, it has 5 Zr at 2.14 to 2.39 Å and 5 N at 2.40 to 2.55 Å. At a charge of −1, it has 1 N at 1.43 Å. At a charge of +1, it has 2 N at 1.47 to 1.51 Å. At a charge of +3, it has 2 N at 1.35 Å.", "At a charge of +3, DD-RSH-CAM leaves a force of 1.6 eV/Å, net of any in the perfect cell, on an atom, so that state might gain up to some tenths of an eV by relaxing.", "That near the conduction-band bottom, and at so high a charge, (−1/−3) may not lie in the gap at all, given the error of the correction for the cell's size. The search stops at a charge of +3, though the defect has more electrons to lose. So a level may be missing where the Fermi level is low."]}, "run_times": {"this_property": ["Our DFT code, r²SCAN DFPT permittivity and Born charges with their ground state (28 atoms, 84 k-points, further k-points of its own for the field's response): 59 s on 16 vCPUs (AMD EPYC).", "Our DFT code, RPA@r²SCAN dielectric matrix at one q-point with its ground state (28 atoms, 3 k-points, 1,451 empty bands, 150 eV screening cutoff): 42 s on 16 vCPUs (AMD EPYC).", "Our DFT code, DD-RSH-CAM single point (28 atoms, 48 k-points): 4.2 min on 16 vCPUs (AMD EPYC).", "Our DFT code, DD-RSH-CAM's screened stand-in single point with band energies (28 atoms, 48 k-points, bands at 1 k-point): 4.5 min on 16 vCPUs (AMD EPYC).", "Our DFT code, r²SCAN single point (28 atoms, 32 k-points): 14 s on 4 vCPUs (AMD EPYC).", "Our DFT code, HSE06 single point with band energies (28 atoms, 48 k-points, bands at 1 k-point): 4.0 min on 16 vCPUs (AMD EPYC).", "Our DFT code, r²SCAN single point with band energies (28 atoms, 81 k-points, bands at 4 k-points): 9 s on 16 vCPUs (AMD EPYC).", "Our DFT code, r²SCAN DFPT Γ-point phonons, permittivity and Born charges with their ground state (28 atoms, 84 k-points, further k-points of its own for the field's response): 3.0 min on 16 vCPUs (AMD EPYC).", "pydefect, finite-size charge corrections, 38 runs: 2 to 3 s each on 4 vCPUs (AMD EPYC), summing to 93 s.", "Its runs, timed or not, include those on the perfect crystal, and the semilocal search for the defect's structures."]}}